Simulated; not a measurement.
{"formula": "LaBr3", "space_group": "Cmcm", "property": "orbital make-up of the electronic states", "method": {"name": "r²SCAN+rVV10, with Löwdin's projections of the states", "program": "our DFT code", "known_error": "In our tests on 61 crystals, our DFT code and VASP agreed within 0.05 eV on a centre and 1 point on a share nine times in ten, but another choice of orbitals often changes a share by 10 to 60% of itself, and typically moves a centre by 0.1 eV, or by 0.3 for an early metal's d and 0.7 for a metal's p."}, "notes": ["Our DFT code projects the states on free atoms' orbitals, made orthogonal by Löwdin's method, and our own script averages over energy, so counts and shares are approximate.", "A shell's centre is the mean energy of the middle 80% of its filled states, over all its element's atoms, and its marks are the means around their 10% and 90% points. Its count includes its share of the bonds, so a formally empty shell has one too.", "Energies are from the valence-band top, and states are counted down to −12 eV, or −17 for La 5d and Br 4p. A shell may have gaps between its marks, so its centre is a mean and needn't be a level. Weight in a distant band can pull a mark far out, and the centre too.", "The shares of the highest filled and the lowest empty state are means over any states that are degenerate with them. Those within 0.3 eV can differ, since a flatter band nearby can outweigh that state.", "The rest of the states lies in shells that aren't named, such as most elements' outer s, or in no orbital, as between the atoms. Most metals' empty p shells aren't projected on, so their neighbours' counts and shares take in part of that weight.", "The d shell of La is wide enough to take in part of the neighbours' states, so its weight in the filled states can be too high.", "The f shell of La is empty in the free atom, so its count is mixed in from other states, and its weight in the filled states depends much on the projection.", "r²SCAN puts the empty f levels of La too low, so their share of the lowest empty states can be too high.", "These states are calculated without spin–orbit coupling, which would split Br 4p.", "The remaining notes are on the crystal's structure and ground state.", "The gap of a halide in r²SCAN+rVV10 is typically 25 to 35% too narrow, by our tests."], "values": {"filled_shells": {"La 5d": {"electrons_per_atom": 1.6, "centre_eV": null, "lower_mark_eV": null, "upper_mark_eV": -1.1}, "La 4f": {"electrons_per_atom": 0.2, "centre_eV": -1.37, "lower_mark_eV": -2.5, "upper_mark_eV": -0.5}, "Br 4p": {"electrons_per_atom": 5.4, "centre_eV": -1.75, "lower_mark_eV": -3.1, "upper_mark_eV": -0.6}}, "shares_within_0.3_eV_of_the_valence_band_top_percent": {"Br 4p": 97, "La 4f": 1, "La 5d": 1, "the rest": 1}, "shares_within_0.3_eV_of_the_conduction_band_bottom_percent": {"La 4f": 80, "La 5d": 16, "Br 4p": 2, "the rest": 2}, "shares_of_the_highest_filled_state_percent": {"Br 4p": 98, "La 5d": 1, "the rest": 1}, "shares_of_the_lowest_empty_state_percent": {"La 5d": 70, "La 4f": 16, "Br 4p": 7, "the rest": 6}}, "structure": {"cell": {"a": 4.258, "b": 12.436, "c": 9.263}, "sites": [["La", "4c", 0, 0.2453, 0.25], ["Br", "4c", 0, 0.5781, 0.25], ["Br", "8f", 0, 0.143, 0.5636]], "relaxed_in": "r²SCAN+rVV10", "starting_structure": "a calculated one from the Alexandria database"}, "ground_state": {"method": "r²SCAN+rVV10", "program": "our DFT code", "energy_above_hull_meV_per_atom": 15, "magnetic_order": "none"}, "notes_on_the_results": {"notes": ["Part of La 5d lies far down, among the s bands, which pull its lower mark down to −13.4 eV, and can pull its centre too, which comes out at −3.33 eV, so neither is given as a value.", "The remaining notes are on the crystal's structure and ground state.", "The crystal lies 15 meV per atom above another structure of this formula, a measured one (COD 1540318) in space group P6_3/m."]}, "run_times": {"this_property": ["Our DFT code, r²SCAN+rVV10 single point with density of states (8 atoms, 108 k-points, 1,176-point k-mesh for the density of states): 18 s on 16 vCPUs (Intel Xeon)."]}}